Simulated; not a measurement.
{"step": "Si–H + H in a bond of the channel → bare Si + H₂, in a cell of charge +1", "site": "a dangling bond on Si, backed by two Si and one O", "place": "0.7 Å into the Si₀.₇₅Ge₀.₂₅ from interface 2, strained Si₀.₇₅Ge₀.₂₅(001) under SiO₂", "stack": "SiO₂ on strained Si₀.₇₅Ge₀.₂₅(001)", "series": ["H that takes the H off one passivated site (at H111, a dangling bond on Si, backed by two Si and one O) in a stack of SiO₂ on strained Si₀.₇₅Ge₀.₂₅(001), by that H", "the step X–H + H in a bond of the channel → bare X + H₂, in a cell of charge +1 (X is the site's own atom), at the dangling bonds in a stack of SiO₂ on strained Si₀.₇₅Ge₀.₂₅(001)", "X–H + H in a bond of the channel → bare X + H₂, in a cell of charge +1 (X is the site's own atom), at the dangling bond that H111 leaves in a stack of SiO₂ on Si(001) (model 3), and in stacks of the same bonding, by the channel's share of Ge"], "model": "The clean cell has 208 atoms and is 10.9 × 10.9 Å in the plane. It repeats 18 Å of Si₀.₇₅Ge₀.₂₅ and 12 Å of amorphous SiO₂, with no vacuum. In the plane the Si₀.₇₅Ge₀.₂₅ has r²SCAN's lattice constant of Si (a = 5.444 Å). The alloy is ordered, but its atoms that bond to the film's anions are all Si, and so are those that bear H. Its band edges are those of a 16-atom cell of another order, which in r²SCAN lay within 0.06 eV (about 10% of the gap) of the mean of six random 64-atom ones. The film is one small, fully bonded network of about 2.2 g/cm³, which stands in for the glass. The channel's atoms with one, two and three bonds to O number 2, 5 and 2 at interface 1, and 2, 5 and 0 at interface 2. The cell has the bonds of a model of SiO₂ on Si(001). That is one of 48 networks that were annealed by switching bonds under a model of springs, with six H atoms on chosen sorts of site. The learned potential PET-MAD relaxed the lowest, and r²SCAN chose among eight for a low energy, a clean gap, a small field in the channel and a usual density. The cell was aged until 47 anneals and pushes with PET-MAD proposed nothing that r²SCAN put 0.01 eV lower. r²SCAN then relaxed its atoms and its period. A real interface has many local structures, and this is only one. The disorder of so small a cell leaves a built-in field of about 0.5 V/nm in the film, in HSE06, which shifts its levels with depth. The alloy's order has two planes of pure Si and two of half Ge in turn, which a trend with depth will follow. The three planes beside interface 2 have no Ge.", "method": "Plane-wave PAW DFT in our DFT code, with waves that fade out about a cutoff of 510 eV and end at 561, the one k-point (¼, ¼, ¼) and 0.01 eV of Gaussian smearing. A model of springs sketched routes for this step, with its possible partners and the sides from which they meet. A learned potential followed those, and proposed 4 routes. The meta-GGA r²SCAN took a single point at each one's top, and relaxed the ends of each, with all atoms free in a fixed lattice. It ran a climbing-image nudged elastic band of five inner images on 3 of them, and the one with about the lowest top is given, with a preference for the named bonds and for low ends. The screened hybrid HSE06 then relaxed that route's ends and band again. The values in the double range-separated hybrid HISS are single points on HSE06's structures. A charge's periodic images are removed by this study's own solution of Komsa and Pasquarello's model for layered dielectrics. A band edge is the bulk's in the same functional, lined up by the potential in its layer. Every functional's start, top and end were solved with a search for lower electronic states. This is one step at one site of one model, and another mechanism can be lower. The energies have no vibrations, tunnelling or temperature.", "known_errors": "Against 10 measured activation energies of H₂'s reaction with dangling bonds and of the H's loss, with zero-point terms, HSE06 was 0.35 eV off on average (16% of their size). That missed our marks, but beat predicting no change between like cases. The others' mean misses were: HISS 0.36 eV (17%), r²SCAN 0.39 eV (18%). At the Si and Ge of a channel, its barriers counted from H₂ in the gas were on average 0.33 eV too low (21%), and its energies to free an H atom 0.48 eV too high (18%). Some of the measured barriers count from H₂ dissolved in the oxide, which could move that first error by 0.1 eV (6%) either way. Those are all in Si, SiGe, SiC or SiO₂, and no other material's, passivant's or step's energy was checked. In 162 cases drawn at random, a wider search from another seed found a top over 0.1 eV lower in r²SCAN for 11, by up to 1.05 eV (65% of its barrier). In 124 cases, VASP's r²SCAN barrier on the same structures differed by 0.01 eV on average (0.9%). A site alone was relaxed once from the clean stack's structure, with no search for lower forms. ", "notes": ["In HSE06 and r²SCAN the end's H₂ is stretched, so it is bound to the site and not free."], "conventions": "The reaction energy is the end's less the start's. Each is this route's own local minimum, with the reactants or the products side by side, and their lowest form can lie well under it. Atoms keep their numbers in the clean stack, but for added ones and the site's own H, which follow those, and z runs across the layers. Each near atom is given in one periodic image, so a bond may cross the cell's edge. An IAO charge is an atom's charge in our DFT code's intrinsic atomic orbitals. This thin cell's gap is wider than the bulk's, so it can hold a carrier on atoms that it would leave in a thick layer.", "bonds_in_HSE06": {"broken": ["Si1–H209", "Si2–H210", "Si12–H210"], "formed": ["Si2–Si12", "H209–H210"]}, "barrier_eV": {"HSE06": 1.1, "HISS": 1.36, "r²SCAN": 0.99}, "reverse_barrier_eV": {"HSE06": 0.73, "HISS": 0.91, "r²SCAN": 0.57}, "reaction_energy_eV": {"HSE06": 0.37, "HISS": 0.45, "r²SCAN": 0.43}, "eV over the neutral dangling bond alone, H₂ in the gas and a hole at the valence edge of Si₀.₇₅Ge₀.₂₅": {"start": {"HSE06": -0.23, "HISS": -0.46, "r²SCAN": -0.03}, "top": {"HSE06": 0.88, "HISS": 0.9, "r²SCAN": 0.96}, "end": {"HSE06": 0.14, "HISS": -0.01, "r²SCAN": 0.39}}, "agreement_of_the_functionals": {"spread_of_the_barrier": "0.37 eV, or 34% of HSE06's barrier", "all_give_the_reaction_energy_one_sign": true}, "paths": {"HSE06": {"distance_along_it_angstrom": [0.0, 0.95, 2.06, 3.59, 4.81, 5.0, 6.11], "uncorrected_energy_eV": [0.0, 0.12, 1.11, 0.45, 0.44, 0.42, 0.35], "lengths_angstrom": {"Si1–H209": [1.47, 1.47, 1.66, 2.06, 2.1, 2.09, 1.84], "Si2–Si12": [3.12, 3.03, 2.56, 2.4, 2.38, 2.38, 2.38], "Si2–H210": [1.63, 1.64, 2.03, 3.13, 3.28, 3.4, 2.91], "Si12–H210": [1.63, 1.64, 1.89, 3.09, 3.49, 3.56, 3.61], "H209–H210": [2.89, 2.21, 1.03, 0.78, 0.76, 0.76, 0.79]}}, "r²SCAN": {"distance_along_it_angstrom": [0.0, 0.96, 2.06, 3.05, 4.15, 5.17, 6.18], "uncorrected_energy_eV": [0.0, 0.12, 1.0, 0.7, 0.47, 0.47, 0.41], "lengths_angstrom": {"Si1–H209": [1.47, 1.47, 1.65, 2.18, 2.41, 2.5, 1.91], "Si2–Si12": [3.13, 3.02, 2.54, 2.41, 2.39, 2.38, 2.38], "Si2–H210": [1.63, 1.64, 2.04, 2.56, 3.32, 2.81, 2.95], "Si12–H210": [1.63, 1.64, 1.88, 2.41, 3.24, 3.15, 3.61], "H209–H210": [2.87, 2.21, 1.04, 0.75, 0.75, 0.74, 0.78]}}}, "hydrogen's_vibrations_in_r²SCAN": {"moving_atoms_with_all_others_held": ["H209", "H210"], "harmonic_modes_per_cm": {"start": [628, 679, 767, 828, 1773, 2260], "top": ["577i", 584, 792, 915, 964, 1431], "end": [261, 457, 549, 813, 917, 3812]}, "zero_point_energy_to_add_eV": {"barrier": {"H": -0.139, "D": -0.099}, "reverse_barrier": {"H": -0.132, "D": -0.093}, "reaction_energy": {"H": -0.008, "D": -0.006}}}, "rates": {"about": "Estimates as (kT/h) exp(−barrier/kT), with any zero-point term above, and with no entropy or tunnelling. They are for atoms that already lie as at that end, so the supply of a reactant isn't in them. A barrier under 0.15 eV has none, nor has a path with no top between its ends, or an end that is held or that lies over a dip. The isotope ratio is from the harmonic partition functions of the modes above. An error of 0.1 eV is a factor of 18 at 125 °C, and of 6 at 400 °C.", "forward at 125 °C": {"log10_per_second": {"HSE06": 0.8, "HISS": -2.5, "r²SCAN": 2.1}, "spread_in_decades": 4.6, "rate_over_that_with_D_for_every_moving_H": 3.4}, "forward at 400 °C": {"log10_per_second": {"HSE06": 6.0, "HISS": 4.0, "r²SCAN": 6.8}, "spread_in_decades": 2.8, "rate_over_that_with_D_for_every_moving_H": 2.1}, "reverse at 125 °C": {"log10_per_second": {"HSE06": 5.3, "HISS": 3.1, "r²SCAN": 7.4}, "spread_in_decades": 4.3, "rate_over_that_with_D_for_every_moving_H": 4.2}, "reverse at 400 °C": {"log10_per_second": {"HSE06": 8.7, "HISS": 7.3, "r²SCAN": 9.9}, "spread_in_decades": 2.6, "rate_over_that_with_D_for_every_moving_H": 2.6}}, "electrons_in_HSE06": {"gap of Si₀.₇₅Ge₀.₂₅, eV": 0.91, "start": {"iao_charges": {"H209": -0.12, "H210": -0.17, "Si1": 0.71, "Si2": 1.26, "Si12": 0.12}, "localised orbitals over the valence edge of Si₀.₇₅Ge₀.₂₅": [{"eV": 0.83, "spin": "both", "filling": 0.0, "largest_shares": {"Si12": 0.17, "H210": 0.08, "Si2": 0.07, "Si3": 0.04}}]}, "top": {"iao_charges": {"H209": -0.1, "H210": 0.06, "Si1": 0.77, "Si2": 1.09, "Si12": -0.11}, "localised orbitals over the valence edge of Si₀.₇₅Ge₀.₂₅": [{"eV": 0.54, "spin": "both", "filling": 0.0, "largest_shares": {"H210": 0.12, "Si12": 0.1, "Si1": 0.1, "Si20": 0.09}}]}, "end": {"iao_charges": {"H209": 0.06, "H210": 0.11, "Si1": 0.83, "Si2": 1.04, "Si12": -0.17}}}, "ends_in_HSE06": {"start": [{"atom": "H209", "bonds_angstrom": {"Si1": 1.469}}, {"atom": "H210", "bonds_angstrom": {"Si2": 1.627, "Si12": 1.628}, "bond_angles_degrees": [147.3]}, {"atom": "Si1", "bonds_angstrom": {"H209": 1.469, "O154": 1.632, "Si9": 2.333, "Si10": 2.341}, "bond_angles_degrees": [102.9, 105.5, 107.9, 108.9, 115.6, 116.6]}, {"atom": "Si2", "bonds_angstrom": {"O187": 1.611, "O175": 1.616, "H210": 1.627, "Si13": 2.287}, "bond_angles_degrees": [100.0, 101.4, 105.0, 110.1, 111.6, 126.2]}, {"atom": "Si12", "bonds_angstrom": {"H210": 1.628, "Si17": 2.364, "Si20": 2.375, "Si3": 2.386}, "bond_angles_degrees": [99.1, 101.3, 106.0, 111.7, 113.2, 124.5]}], "end": [{"atom": "H209", "bonds_angstrom": {"H210": 0.786}}, {"atom": "H210", "bonds_angstrom": {"H209": 0.786}}, {"atom": "Si1", "bonds_angstrom": {"O154": 1.598, "Si9": 2.316, "Si10": 2.322}, "bond_angles_degrees": [112.5, 116.7, 125.0]}, {"atom": "Si2", "bonds_angstrom": {"O175": 1.644, "O187": 1.673, "Si13": 2.332, "Si12": 2.381}, "bond_angles_degrees": [99.7, 105.3, 106.0, 112.0, 116.3, 117.8]}, {"atom": "Si12", "bonds_angstrom": {"Si2": 2.381, "Si17": 2.385, "Si3": 2.39, "Si20": 2.401}, "bond_angles_degrees": [101.0, 103.1, 105.7, 111.7, 116.0, 117.0]}]}, "near_atoms_in_HSE06_angstrom": {"start": {"H210": [0.81, 0.85, 0.1], "H209": [-0.58, -1.38, -1.08], "Si12": [0.12, 1.89, 1.16], "Si2": [2.18, 0.15, -0.43], "O187": [1.6, -0.97, -1.42], "Si1": [-1.18, -2.39, -0.2], "Si17": [-1.07, 0.33, 2.47], "Si9": [-2.48, -1.11, 1.26], "O175": [2.81, 1.37, -1.29], "O156": [-3.02, 0.59, -1.29], "Si3": [-0.89, 3.46, -0.33], "Si13": [3.24, -1.01, 1.23], "Si133": [1.64, -1.17, -3.05], "O160": [-1.63, 2.82, -1.64], "O207": [-1.36, 0.83, -3.28], "O154": [-1.98, -3.46, -1.14], "O178": [0.14, -1.3, -3.62], "Si139": [-2.43, 1.62, -2.37], "Si10": [0.32, -3.68, 1.05], "Si6": [-3.97, 0.07, -0.07], "Si20": [1.75, 3.1, 2.39], "O181": [2.35, 0.2, -3.57], "Si128": [3.04, 1.52, -2.91], "Si142": [-0.96, -0.34, -4.32], "O205": [0.32, 4.49, -0.75], "Si5": [4.77, -2.17, -0.16], "Si129": [-2.85, -3.99, -2.39]}, "top, those over 0.1 Å from the start": {"H210": [0.0, 0.0, 0.0], "H209": [-0.42, -0.88, -0.33], "Si12": [0.24, 1.63, 0.92], "Si2": [1.98, 0.26, -0.36], "Si1": [-1.16, -2.33, -0.02], "Si9": [-2.56, -1.1, 1.34], "O175": [2.66, 1.43, -1.27], "O154": [-1.71, -3.05, -1.36], "Si20": [1.74, 3.0, 2.3], "Si129": [-2.7, -3.81, -2.41]}, "end, those over 0.1 Å from the start": {"H210": [-0.39, -1.25, -1.03], "H209": [-1.15, -1.06, -0.97], "Si12": [0.32, 1.69, 0.94], "Si2": [1.9, 0.39, -0.28], "O187": [1.3, -0.78, -1.32], "Si1": [-1.33, -2.58, 0.05], "Si17": [-0.98, 0.35, 2.42], "Si9": [-2.53, -1.08, 1.35], "O175": [2.72, 1.44, -1.24], "O156": [-2.94, 0.51, -1.29], "Si3": [-0.84, 3.37, -0.31], "Si13": [3.19, -0.95, 1.13], "Si133": [1.51, -1.08, -2.92], "O207": [-1.43, 0.89, -3.36], "O154": [-1.92, -3.38, -1.2], "O178": [0.03, -1.27, -3.55], "Si10": [0.4, -3.72, 1.1], "O181": [2.23, 0.24, -3.5], "Si128": [2.97, 1.55, -2.84]}}, "other_routes_in_r²SCAN": ["Its top lies 0.04 eV over the given one's.", "Its top lies 0.04 eV over the given one's."], "run_times": ["r²SCAN relaxation in our DFT code (208 atoms): 37 s on 16 vCPUs (AMD EPYC).", "r²SCAN single point with a search for lower states in our DFT code, 5 runs (207 to 209 atoms): 97 to 239 s each on 16 vCPUs (AMD EPYC, Intel Xeon).", "sketches of the reaction's routes from a model of springs: 3 s on 2 vCPUs (AMD EPYC).", "searches for saddles and their ends with a learned potential, and not DFT (209 atoms): 75 s on one shared H100.", "r²SCAN single point in our DFT code, 4 runs (209 atoms): 25 to 49 s each on 16 vCPUs (AMD EPYC, Intel Xeon).", "r²SCAN relaxation of a reaction's end in our DFT code, 9 runs (207 to 209 atoms): 52 to 126 s each on 16 vCPUs (AMD EPYC, Intel Xeon).", "r²SCAN elastic band in our DFT code, 3 runs (209 atoms): 459 to 768 s each on 16 vCPUs (AMD EPYC, Intel Xeon).", "HSE06 relaxation in our DFT code (208 atoms): 221 s on 16 vCPUs (AMD EPYC).", "HSE06 single point with a search for lower states in our DFT code (208 atoms): 34 s on one H100.", "HSE06 relaxation of a reaction's end in our DFT code, 3 runs (207 to 209 atoms): 11 to 29 s each on one H200.", "HSE06 elastic band in our DFT code (209 atoms): 87 s on one H200.", "HSE06 single point with a search for lower states in our DFT code, 4 runs (207 to 209 atoms): 26 to 28 s each on one H200.", "HISS single point with a search for lower states in our DFT code, 5 runs (207 to 209 atoms): 42 to 58 s each on one H200.", "r²SCAN displacements of hydrogen in our DFT code, 3 runs (209 atoms): 191 to 478 s each on 16 vCPUs (AMD EPYC, Intel Xeon)."]}